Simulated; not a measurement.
{"material": "amorphous SiO₂/largely crystalline HfO₂ with an oxide layer of 50% Po and 50% Zr", "family": "dipole layers between amorphous silica and largely crystalline hafnia", "design": {"dopant": "Zr", "codopant": "Po", "share": 50}, "added_cations_1e14_per_cm2": {"Po": 3.63, "Zr": 3.63}, "method": "Learned potentials made this structure. NEP89 quenched the two films, and PET-MAD relaxed them, and then, with every mass set to 25 u, melted the middle of the stack at 5000 K, held it at 3200 K for 4.5 ps, cooled it to 1400 K in 9 ps and then to 100 K, and relaxed it. r²SCAN at 500 eV (PAW, Γ point, dipole correction) then relaxed it for up to 12 steps, towards 0.12 eV/Å. Atoms tagged 0 stayed where the potentials put them, and those tagged 2 moved as one body. The undoped stacks' and crystalline oxides' values were calculated beforehand in the DFT code, with the same PAW files. A threshold shift is the vacuum step of a blank, which is the same stack with a layer of HfO₂, less this stack's.", "check_against_measurements": "This method missed its check: for six elements, differences between mean shifts were 0.32 V off, where 0.25 was allowed and predicting no change gives 0.44. That supports a large change's direction, and not its size. The other quantities are unchecked. No measured shift was compared for Po. No measured shift was compared for Zr.", "limits": "There is no silicon channel, gate metal or fixed charge, and the layer was put at the interface by hand. The potentials have no explicit long-range electrostatics. PET-MAD's energies favour large dipoles more than r²SCAN's do, so it probably exaggerates differences between layers. The slab's free faces can set its gap. The melt's height is fixed by an assumed volume for each oxide, which the added thickness mostly repeats.", "note": "This is one small glass. Its step scatters from glass to glass by 0.6 to 1.2 V, depending on the layer, so only the mean of many is a prediction. A state's shares are as the DFT code divides it among the atoms, and another division would give other shares.", "zero_of_the_shifts": "The blank only adds HfO₂ to HfO₂, which should shift nothing, yet its vacuum step lies 0.26 ± 0.05 V from that of the stack with no layer, for an unknown cause. So the zero of these shifts is unsure by about that much, and those from the blank were mostly more negative than the measured ones.", "threshold_shift_of_all_cells_V": {"mean": -0.656, "standard_error": 0.065, "cells": 125, "mean_from_the_stack_with_no_layer": -0.385}, "r2SCAN": {"vacuum_step_hafnia_less_silica_eV": -1.948, "slab_gap_eV": 3.693, "highest_filled_state_shares": {"O": 0.92, "Si": 0.01, "Hf": 0.02, "Zr": 0.01, "Po": 0.04}, "lowest_empty_state_shares": {"O": 0.46, "Si": 0.01, "Hf": 0.17, "Zr": 0.03, "Po": 0.34}, "threshold_shift_V": 0.52, "largest_force_left_eV_per_angstrom": 0.093, "dopants": {"Po": {"effective_coordination_number": 4.07, "oxygen_bond_angstrom": 2.12, "share_of_its_oxygens_on_Si": 0.29, "share_of_its_oxygens_on_Hf": 0.59}, "Zr": {"effective_coordination_number": 4.92, "oxygen_bond_angstrom": 2.067, "share_of_its_oxygens_on_Si": 0.33, "share_of_its_oxygens_on_Hf": 0.71}}, "Si_O_Si_bridges": 41, "oxygens_on_one_Si": 14, "O_O_bonds": 0}, "structure_from_the_learned_potentials": {"cell_angstrom": [10.5, 10.5, 29.0], "elements": "O Si Si Si O O O Si O O O Si Si O Si O Si Si Si O Si O O Si O O O Si Si O O O O O Si O O Si O O Si O O O O Si O O Si O O O O Si O Si O O O Si Si O O Si O O O O O O O O O O O O O O O Hf O O O Hf O O O Hf O O Hf O Hf O O O O Hf O O O Hf O O Hf O O Hf Hf Hf O O O Hf O Hf O O O O O Hf Hf Hf Hf O O O Hf Hf O O Hf O O O Hf Hf Hf O Hf O O O O Zr O O O Zr O O Zr O Po O O O O Zr O O O Po Po O Po O", "tags": "001111000001101110010001101001100011101001111100110101001111100011011110122121111112121212212111211222211221211221212212121221111222122211212221111111111111111111111111", "positions_angstrom": [[3.377, 3.662, 5.727], [4.443, 4.417, 6.711], [7.34, 6.693, 8.834], [3.71, 10.43, 12.077], [8.605, 4.556, 14.907], [4.334, 6.295, 15.539], [4.053, 10.207, 8.176], [3.452, 9.07, 7.173], [10.32, 10.194, 5.54], [0.429, 7.787, 6.824], [9.6, 4.135, 7.038], [2.439, 9.131, 14.53], [5.092, 10.452, 9.432], [0.727, 4.237, 5.083], [5.185, 0.941, 14.442], [5.36, 1.526, 9.735], [2.739, 6.217, 11.629], [1.226, 7.245, 8.172], [0.24, 4.218, 8.157], [6.385, 2.0, 14.856], [5.361, 7.169, 6.655], [0.87, 9.965, 7.995], [9.397, 2.346, 5.05], [0.82, 7.487, 11.14], [0.657, 1.44, 9.797], [4.699, 8.564, 6.269], [6.66, 2.34, 12.088], [9.644, 3.925, 5.452], [10.428, 0.563, 8.67], [3.566, 5.798, 12.943], [9.106, 10.43, 9.301], [4.219, 6.012, 6.588], [7.773, 5.666, 7.683], [6.551, 6.678, 5.663], [1.642, 2.0, 10.951], [7.562, 3.113, 9.836], [9.946, 4.103, 9.586], [0.819, 9.331, 6.495], [4.596, 0.991, 12.962], [2.749, 7.837, 8.01], [1.814, 3.294, 5.93], [0.568, 7.744, 9.572], [2.443, 0.707, 11.49], [3.3, 9.353, 13.206], [4.144, 1.243, 15.653], [3.797, 4.102, 9.816], [6.019, 4.172, 6.318], [0.948, 5.666, 8.268], [7.936, 9.442, 9.774], [8.254, 7.977, 9.139], [9.992, 1.498, 7.417], [10.22, 8.28, 11.956], [1.41, 1.772, 5.519], [6.194, 2.635, 10.58], [2.364, 9.515, 6.044], [7.235, 5.285, 6.173], [1.686, 7.709, 14.544], [3.349, 5.592, 10.272], [2.428, 7.81, 11.378], [8.521, 4.312, 10.39], [4.834, 6.038, 13.954], [4.112, 3.984, 8.236], [5.928, 7.349, 8.183], [10.37, 1.303, 5.836], [7.674, 5.724, 10.141], [2.636, 3.067, 10.249], [1.483, 3.366, 7.528], [6.541, 9.87, 9.072], [4.532, 9.82, 10.83], [8.734, 4.22, 12.042], [5.153, 3.873, 10.65], [8.346, 4.826, 5.057], [6.285, 5.153, 17.633], [3.32, 5.28, 22.133], [10.319, 0.028, 22.13], [7.316, 7.348, 15.847], [6.819, 7.807, 21.942], [5.017, 1.48, 20.333], [0.619, 2.656, 15.592], [10.12, 0.805, 15.261], [1.111, 9.081, 19.674], [7.291, 7.283, 18.574], [3.281, 0.054, 18.683], [10.32, 3.806, 23.518], [1.842, 3.778, 19.809], [8.568, 2.512, 23.89], [8.734, 6.286, 20.366], [1.57, 1.142, 22.412], [5.161, 9.114, 20.194], [5.069, 7.764, 23.898], [3.32, 3.804, 23.515], [5.042, 6.059, 20.332], [5.071, 1.141, 22.412], [2.685, 5.04, 17.609], [10.396, 2.295, 18.484], [9.355, 9.971, 14.008], [3.318, 2.553, 21.929], [6.702, 0.636, 16.721], [5.997, 9.311, 17.361], [1.574, 4.952, 23.949], [3.32, 0.026, 22.127], [8.57, 6.398, 22.43], [1.569, 2.512, 23.883], [9.211, 2.221, 13.909], [3.238, 8.881, 19.905], [8.57, 10.208, 23.946], [10.32, 5.282, 22.137], [6.856, 9.048, 19.25], [10.319, 9.061, 23.525], [3.138, 2.108, 19.674], [10.244, 4.83, 18.454], [5.07, 2.51, 23.884], [10.312, 2.557, 21.931], [5.529, 8.133, 15.672], [5.07, 4.951, 23.948], [10.41, 0.244, 19.228], [10.311, 7.808, 21.944], [8.567, 7.765, 23.904], [7.23, 0.455, 18.714], [6.818, 2.555, 21.93], [6.113, 2.357, 17.708], [8.569, 1.145, 22.415], [6.872, 5.674, 19.548], [5.072, 6.393, 22.426], [6.821, 3.804, 23.518], [0.625, 0.156, 17.294], [4.436, 3.798, 19.121], [2.653, 2.346, 17.645], [6.847, 2.107, 19.733], [3.32, 9.06, 23.522], [6.822, 5.28, 22.134], [1.571, 10.207, 23.943], [10.248, 7.493, 19.578], [5.069, 10.207, 23.944], [1.567, 7.765, 23.896], [8.572, 4.953, 23.95], [1.027, 3.698, 17.357], [3.124, 5.494, 19.613], [6.82, 9.059, 23.524], [1.455, 6.447, 20.334], [1.57, 6.394, 22.426], [6.821, 0.027, 22.13], [3.318, 7.805, 21.941], [3.316, 7.362, 18.709], [5.964, 10.056, 14.897], [9.948, 3.526, 19.949], [8.791, 1.491, 20.326], [1.088, 5.901, 11.662], [1.55, 10.446, 14.905], [2.621, 0.436, 16.819], [5.551, 7.472, 13.726], [7.862, 3.859, 19.648], [8.97, 6.29, 15.969], [0.712, 5.277, 15.901], [4.842, 3.914, 17.069], [7.778, 9.453, 11.37], [0.901, 2.653, 12.22], [10.4, 7.327, 17.489], [9.625, 7.104, 14.42], [7.294, 3.412, 13.616], [1.466, 1.128, 20.331], [3.439, 9.084, 15.881], [9.044, 9.186, 19.544], [8.533, 8.432, 13.09], [1.847, 6.875, 16.509], [8.578, 0.689, 16.435], [10.452, 3.829, 13.666], [5.815, 4.75, 13.89]]}, "structure_after_r2SCAN": {"cell_angstrom": [10.5, 10.5, 29.0], "elements": "O Si Si Si O O O Si O O O Si Si O Si O Si Si Si O Si O O Si O O O Si Si O O O O O Si O O Si O O Si O O O O Si O O Si O O O O Si O Si O O O Si Si O O Si O O O O O O O O O O O O O O O Hf O O O Hf O O O Hf O O Hf O Hf O O O O Hf O O O Hf O O Hf O O Hf Hf Hf O O O Hf O Hf O O O O O Hf Hf Hf Hf O O O Hf Hf O O Hf O O O Hf Hf Hf O Hf O O O O Zr O O O Zr O O Zr O Po O O O O Zr O O O Po Po O Po O", "tags": "001111000001101110010001101001100011101001111100110101001111100011011110122121111112121212212111211222211221211221212212121221111222122211212221111111111111111111111111", "positions_angstrom": [[3.377, 3.662, 5.727], [4.443, 4.417, 6.711], [7.356, 6.732, 8.795], [3.711, 10.403, 11.873], [8.547, 4.428, 14.82], [4.262, 6.27, 15.313], [4.053, 10.207, 8.176], [3.452, 9.07, 7.173], [10.32, 10.194, 5.54], [0.429, 7.787, 6.824], [9.6, 4.135, 7.038], [2.385, 9.094, 14.238], [5.16, 10.481, 9.328], [0.727, 4.237, 5.083], [5.153, 0.91, 14.136], [5.365, 1.566, 9.604], [2.632, 6.126, 11.558], [1.226, 7.245, 8.172], [0.24, 4.218, 8.157], [6.37, 1.912, 14.615], [5.361, 7.169, 6.655], [0.87, 9.965, 7.995], [9.397, 2.346, 5.05], [0.78, 7.479, 11.102], [0.62, 1.519, 9.754], [4.699, 8.564, 6.269], [6.71, 2.248, 11.917], [9.644, 3.925, 5.452], [10.428, 0.563, 8.67], [3.412, 5.58, 12.856], [9.146, 10.443, 9.379], [4.219, 6.012, 6.588], [7.773, 5.666, 7.683], [6.551, 6.678, 5.663], [1.653, 1.947, 10.905], [7.521, 3.216, 9.689], [9.942, 4.124, 9.583], [0.819, 9.331, 6.495], [4.509, 1.078, 12.694], [2.749, 7.837, 8.01], [1.814, 3.294, 5.93], [0.546, 7.765, 9.545], [2.375, 0.55, 11.296], [3.405, 9.333, 13.038], [4.137, 1.182, 15.374], [3.794, 4.069, 9.801], [6.019, 4.172, 6.318], [0.948, 5.666, 8.268], [7.946, 9.437, 9.702], [8.296, 8.013, 8.999], [9.992, 1.498, 7.417], [10.206, 8.324, 11.9], [1.41, 1.772, 5.519], [6.204, 2.657, 10.454], [2.364, 9.515, 6.044], [7.235, 5.285, 6.173], [1.621, 7.684, 14.223], [3.268, 5.542, 10.206], [2.398, 7.735, 11.357], [8.495, 4.364, 10.311], [4.747, 5.892, 13.749], [4.112, 3.984, 8.236], [5.928, 7.349, 8.183], [10.37, 1.303, 5.836], [7.698, 5.816, 10.136], [2.696, 2.987, 10.252], [1.483, 3.366, 7.528], [6.609, 9.94, 8.935], [4.628, 9.802, 10.708], [8.664, 4.228, 11.955], [5.158, 3.886, 10.64], [8.346, 4.826, 5.057], [6.19, 5.1, 17.244], [3.158, 5.239, 21.715], [10.157, -0.012, 21.712], [7.274, 7.357, 15.419], [6.657, 7.766, 21.525], [4.858, 1.429, 19.934], [0.614, 2.588, 15.289], [10.012, 0.718, 14.997], [0.957, 9.063, 19.311], [7.236, 7.216, 18.148], [3.143, 0.03, 18.318], [10.158, 3.765, 23.101], [1.691, 3.752, 19.338], [8.406, 2.471, 23.472], [8.596, 6.243, 19.969], [1.408, 1.102, 21.995], [5.008, 9.038, 19.799], [4.907, 7.724, 23.48], [3.158, 3.764, 23.098], [4.904, 6.04, 19.909], [4.909, 1.101, 21.995], [2.624, 5.017, 17.227], [10.272, 2.266, 18.094], [9.157, 9.806, 13.944], [3.156, 2.512, 21.511], [6.618, 0.576, 16.399], [5.916, 9.22, 16.986], [1.412, 4.911, 23.532], [3.158, -0.014, 21.709], [8.408, 6.357, 22.012], [1.407, 2.471, 23.465], [9.159, 2.149, 13.696], [3.086, 8.858, 19.52], [8.408, 10.168, 23.529], [10.158, 5.241, 21.719], [6.722, 8.961, 18.879], [10.157, 9.021, 23.107], [3.006, 2.061, 19.278], [10.057, 4.804, 18.031], [4.908, 2.47, 23.467], [10.15, 2.516, 21.514], [5.462, 8.083, 15.298], [4.908, 4.91, 23.53], [10.258, 0.217, 18.83], [10.149, 7.768, 21.526], [8.405, 7.725, 23.487], [6.997, 0.381, 18.408], [6.656, 2.514, 21.512], [6.019, 2.329, 17.338], [8.407, 1.104, 21.997], [6.743, 5.632, 19.144], [4.91, 6.353, 22.008], [6.659, 3.763, 23.1], [0.536, 0.096, 16.922], [4.337, 3.756, 18.742], [2.589, 2.324, 17.259], [6.678, 2.078, 19.346], [3.158, 9.019, 23.104], [6.66, 5.239, 21.717], [1.409, 10.166, 23.526], [10.112, 7.467, 19.204], [4.907, 10.166, 23.526], [1.405, 7.725, 23.479], [8.41, 4.912, 23.533], [0.953, 3.687, 17.046], [3.001, 5.464, 19.211], [6.658, 9.019, 23.106], [1.309, 6.4, 19.922], [1.408, 6.354, 22.009], [6.659, -0.014, 21.712], [3.156, 7.764, 21.523], [3.131, 7.34, 18.31], [5.898, 9.99, 14.524], [9.766, 3.484, 19.544], [8.645, 1.467, 19.9], [0.977, 5.871, 11.584], [1.483, 10.415, 14.544], [2.524, 0.427, 16.444], [5.462, 7.289, 13.38], [7.713, 3.827, 19.266], [8.862, 6.213, 15.777], [0.68, 5.206, 15.572], [4.759, 3.858, 16.707], [7.674, 9.317, 11.275], [1.005, 2.581, 12.232], [10.352, 7.309, 17.132], [9.584, 6.881, 14.178], [7.305, 3.357, 13.441], [1.316, 1.112, 19.922], [3.322, 9.034, 15.63], [8.9, 9.156, 19.141], [8.462, 8.258, 12.939], [1.777, 6.845, 16.165], [8.509, 0.683, 16.25], [10.432, 3.775, 13.552], [5.706, 4.588, 13.809]]}, "run_times": ["melt and quench of 2 cells with the learned potential PET-MAD, 64 runs (168 atoms): 2,238 to 5,325 s each on 4 vCPUs (AMD EPYC, Intel Xeon).", "r²SCAN relaxation, 127 runs (168 atoms): 553 to 5,381 s each on 16 vCPUs (AMD EPYC, Intel Xeon).", "HSE06 single point, 4 runs (168 atoms): 785 to 1,457 s each on 16 vCPUs (AMD EPYC, Intel Xeon)."]}